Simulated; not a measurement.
{"material": "amorphous SiO₂/largely crystalline HfO₂ with an oxide layer of 75% Ti and 25% Li", "family": "dipole layers between amorphous silica and largely crystalline hafnia", "design": {"dopant": "Li", "codopant": "Ti", "share": 75}, "added_cations_1e14_per_cm2": {"Li": 1.81, "Ti": 5.44}, "method": "Learned potentials made this structure. NEP89 quenched the two films, and PET-MAD relaxed them, and then, with every mass set to 25 u, melted the middle of the stack at 5000 K, held it at 3200 K for 4.5 ps, cooled it to 1400 K in 9 ps and then to 100 K, and relaxed it. r²SCAN at 500 eV (PAW, Γ point, dipole correction) then relaxed it for up to 12 steps, towards 0.12 eV/Å. Atoms tagged 0 stayed where the potentials put them, and those tagged 2 moved as one body. The undoped stacks' and crystalline oxides' values were calculated beforehand in the DFT code, with the same PAW files. A threshold shift is the vacuum step of a blank, which is the same stack with a layer of HfO₂, less this stack's.", "check_against_measurements": "This method missed its check: for six elements, differences between mean shifts were 0.32 V off, where 0.25 was allowed and predicting no change gives 0.44. That supports a large change's direction, and not its size. The other quantities are unchecked. No measured shift was compared for Li. Measured with Ti alone, in other stacks: about +0.25 V for 1 nm of its oxide (Maeng et al., Applied Physics Letters 96, 082905, 2010).", "limits": "There is no silicon channel, gate metal or fixed charge, and the layer was put at the interface by hand. The potentials have no explicit long-range electrostatics. PET-MAD's energies favour large dipoles more than r²SCAN's do, so it probably exaggerates differences between layers. The slab's free faces can set its gap. The melt's height is fixed by an assumed volume for each oxide, which the added thickness mostly repeats.", "note": "This is one small glass. Its step scatters from glass to glass by 0.6 to 1.2 V, depending on the layer, so only the mean of many is a prediction. A state's shares are as the DFT code divides it among the atoms, and another division would give other shares.", "zero_of_the_shifts": "The blank only adds HfO₂ to HfO₂, which should shift nothing, yet its vacuum step lies 0.26 ± 0.05 V from that of the stack with no layer, for an unknown cause. So the zero of these shifts is unsure by about that much, and those from the blank were mostly more negative than the measured ones.", "threshold_shift_of_all_cells_V": {"mean": -0.454, "standard_error": 0.077, "cells": 128, "mean_from_the_stack_with_no_layer": -0.189}, "r2SCAN": {"vacuum_step_hafnia_less_silica_eV": -1.289, "slab_gap_eV": 2.902, "highest_filled_state_shares": {"O": 0.96, "Si": 0.0, "Hf": 0.03, "Ti": 0.01, "Li": 0.0}, "lowest_empty_state_shares": {"O": 0.19, "Si": 0.0, "Hf": 0.01, "Ti": 0.8, "Li": 0.0}, "threshold_shift_V": 0.338, "largest_force_left_eV_per_angstrom": 0.085, "dopants": {"Li": {"effective_coordination_number": 3.75, "oxygen_bond_angstrom": 1.987, "share_of_its_oxygens_on_Si": 0.25, "share_of_its_oxygens_on_Hf": 0.75}, "Ti": {"effective_coordination_number": 4.02, "oxygen_bond_angstrom": 1.839, "share_of_its_oxygens_on_Si": 0.33, "share_of_its_oxygens_on_Hf": 0.52}}, "Si_O_Si_bridges": 43, "oxygens_on_one_Si": 10, "O_O_bonds": 0}, "structure_from_the_learned_potentials": {"cell_angstrom": [10.5, 10.5, 28.0], "elements": "O O O O Si O O Si O O O Si O O Si O O Si O O O O O O O O O O Si O Si O Si O O Si O Si O O O O Si O Si O O Si O O Si Si Si O O Si O O O O O Si Si O Si Si O Si Si Si O O O O O O O O O O Hf Hf Hf Hf Hf O Hf O O Hf Hf O O O O O O O O Hf O O O Hf Hf O Hf O O Hf Hf O Hf O O Hf O O O O O O Hf O O Hf Hf Hf O O Hf Hf Hf O Hf O O O O O O O O O O O O Ti Ti O O Ti Li O Ti O O O O O Ti O Li O Ti", "tags": "010000101011000010001100101101100111011101101010101010001111111000110110212121212221211122121222221122121221111222212111122112112111222211111221111111111111111111111", "positions_angstrom": [[1.927, 1.31, 7.55], [7.654, 10.31, 12.42], [3.949, 4.829, 5.778], [0.362, 1.265, 5.429], [1.901, 1.433, 5.917], [4.692, 8.739, 5.294], [4.041, 3.77, 11.905], [2.369, 4.428, 5.908], [0.556, 9.148, 11.972], [0.579, 6.617, 7.352], [1.555, 1.982, 12.267], [4.917, 5.074, 11.504], [9.398, 4.539, 7.13], [5.057, 4.369, 7.979], [8.849, 8.543, 5.974], [2.846, 0.21, 5.402], [0.165, 8.418, 9.446], [0.757, 1.27, 8.666], [10.086, 7.746, 5.253], [2.122, 8.178, 5.773], [0.993, 6.452, 16.524], [8.939, 4.917, 11.586], [7.41, 8.107, 5.341], [7.438, 3.297, 8.355], [5.131, 2.494, 9.547], [5.612, 6.641, 6.588], [4.911, 7.951, 9.459], [0.187, 6.674, 11.731], [5.364, 5.053, 6.548], [4.842, 8.155, 12.142], [5.583, 1.185, 10.329], [6.166, 9.104, 7.412], [8.04, 3.655, 6.878], [9.689, 2.679, 12.449], [0.101, 5.179, 9.477], [9.082, 8.264, 9.143], [9.86, 1.13, 7.862], [5.529, 7.308, 13.379], [7.19, 1.274, 10.436], [0.557, 2.462, 9.811], [2.357, 2.89, 5.355], [8.224, 9.43, 9.872], [9.354, 4.233, 12.986], [6.804, 4.389, 6.067], [0.173, 1.955, 11.33], [1.598, 4.3, 7.364], [2.628, 8.478, 10.583], [5.981, 8.136, 6.105], [5.529, 5.745, 12.844], [1.528, 5.65, 5.154], [4.029, 7.709, 10.801], [9.491, 1.085, 6.274], [6.026, 3.743, 9.096], [8.904, 10.156, 5.823], [3.611, 9.394, 7.6], [0.962, 7.053, 5.835], [6.094, 4.694, 10.42], [9.733, 0.682, 11.019], [8.667, 6.871, 9.869], [1.359, 0.11, 9.694], [4.748, 1.064, 11.707], [8.22, 0.135, 10.961], [0.43, 7.783, 12.898], [8.875, 8.168, 7.548], [4.966, 9.235, 8.491], [0.256, 5.11, 7.868], [3.838, 6.104, 10.866], [9.746, 5.938, 10.638], [3.306, 9.262, 6.001], [1.178, 9.179, 10.45], [5.139, 10.479, 9.42], [8.444, 2.309, 6.054], [2.584, 6.497, 22.784], [9.501, 2.576, 19.228], [2.58, 1.248, 22.787], [5.606, 2.511, 18.684], [6.082, 8.937, 22.843], [6.258, 0.104, 19.221], [4.329, 1.288, 20.833], [0.224, 4.42, 13.832], [9.583, 5.126, 21.313], [4.332, 2.541, 22.417], [0.833, 7.79, 22.414], [9.782, 0.49, 16.082], [7.831, 7.79, 22.414], [0.834, 4.107, 17.745], [0.935, 5.96, 18.501], [6.646, 8.857, 16.516], [7.831, 1.29, 20.832], [0.832, 2.54, 22.415], [0.887, 2.481, 18.81], [2.583, 8.938, 22.846], [3.089, 2.53, 18.128], [0.834, 4.011, 21.026], [0.828, 1.289, 20.831], [2.583, 3.689, 22.844], [9.581, 6.494, 22.785], [7.829, 6.54, 20.83], [7.734, 3.677, 17.399], [0.922, 9.518, 18.474], [6.08, 6.497, 22.785], [9.582, 3.686, 22.838], [0.644, 0.951, 17.583], [2.585, 10.376, 21.318], [7.589, 9.189, 18.348], [6.082, 1.248, 22.787], [6.082, 5.126, 21.314], [7.334, 6.006, 16.229], [9.526, 5.553, 19.124], [7.686, 5.952, 18.254], [4.349, 0.822, 18.588], [7.832, 9.263, 21.027], [6.082, 10.377, 21.317], [9.583, 8.934, 22.838], [6.083, 3.688, 22.841], [7.641, 2.066, 18.767], [4.33, 6.538, 20.828], [6.376, 7.653, 18.92], [4.608, 3.858, 16.336], [2.705, 5.143, 19.253], [6.076, 5.053, 19.219], [4.332, 4.011, 21.027], [4.332, 7.788, 22.415], [4.744, 7.426, 14.794], [4.373, 6.175, 17.515], [7.833, 2.541, 22.415], [4.652, 9.187, 15.906], [4.409, 4.212, 18.352], [4.332, 9.261, 21.028], [2.498, 0.089, 19.252], [8.098, 7.752, 15.429], [4.261, 7.497, 18.882], [9.584, 10.376, 21.315], [0.836, 9.262, 21.028], [2.583, 5.126, 21.314], [7.832, 4.013, 21.026], [4.402, 9.25, 17.991], [9.576, 9.738, 19.224], [2.025, 7.815, 18.729], [0.144, 9.168, 16.577], [8.158, 0.67, 17.451], [9.582, 1.244, 22.787], [0.831, 6.537, 20.83], [2.668, 8.856, 15.982], [0.481, 0.728, 14.484], [4.305, 0.81, 16.531], [3.904, 2.092, 14.139], [1.244, 7.936, 15.494], [7.059, 0.23, 14.089], [1.883, 2.991, 15.42], [9.906, 7.77, 14.215], [0.638, 2.481, 14.234], [5.232, 5.849, 15.863], [7.057, 7.692, 13.748], [7.922, 3.357, 15.568], [8.413, 9.902, 15.035], [7.072, 1.927, 14.87], [8.132, 4.352, 14.028], [9.621, 2.578, 15.54], [1.791, 7.562, 13.742], [3.522, 2.167, 12.448], [8.694, 7.666, 17.58], [0.88, 4.661, 15.831], [5.442, 10.117, 14.317], [3.6, 2.437, 15.945]]}, "structure_after_r2SCAN": {"cell_angstrom": [10.5, 10.5, 28.0], "elements": "O O O O Si O O Si O O O Si O O Si O O Si O O O O O O O O O O Si O Si O Si O O Si O Si O O O O Si O Si O O Si O O Si Si Si O O Si O O O O O Si Si O Si Si O Si Si Si O O O O O O O O O O Hf Hf Hf Hf Hf O Hf O O Hf Hf O O O O O O O O Hf O O O Hf Hf O Hf O O Hf Hf O Hf O O Hf O O O O O O Hf O O Hf Hf Hf O O Hf Hf Hf O Hf O O O O O O O O O O O O Ti Ti O O Ti Li O Ti O O O O O Ti O Li O Ti", "tags": "010000101011000010001100101101100111011101101010101010001111111000110110212121212221211122121222221122121221111222212111122112112111222211111221111111111111111111111", "positions_angstrom": [[1.927, 1.31, 7.55], [7.653, 10.192, 12.347], [3.949, 4.829, 5.778], [0.362, 1.265, 5.429], [1.901, 1.433, 5.917], [4.692, 8.739, 5.294], [3.955, 3.696, 11.841], [2.369, 4.428, 5.908], [0.585, 9.113, 11.94], [0.579, 6.617, 7.352], [1.519, 1.903, 12.218], [4.851, 4.987, 11.448], [9.398, 4.539, 7.13], [5.057, 4.369, 7.979], [8.849, 8.543, 5.974], [2.846, 0.21, 5.402], [0.155, 8.448, 9.413], [0.757, 1.27, 8.666], [10.086, 7.746, 5.253], [2.122, 8.178, 5.773], [1.015, 6.288, 16.403], [8.936, 4.899, 11.567], [7.41, 8.107, 5.341], [7.438, 3.297, 8.355], [5.118, 2.436, 9.473], [5.612, 6.641, 6.588], [4.904, 7.904, 9.398], [0.239, 6.632, 11.646], [5.364, 5.053, 6.548], [4.832, 8.053, 12.071], [5.594, 1.175, 10.314], [6.166, 9.104, 7.412], [8.04, 3.655, 6.878], [9.65, 2.614, 12.376], [0.094, 5.14, 9.465], [9.075, 8.259, 9.134], [9.86, 1.13, 7.862], [5.514, 7.192, 13.291], [7.197, 1.292, 10.448], [0.539, 2.462, 9.79], [2.357, 2.89, 5.355], [8.182, 9.423, 9.808], [9.321, 4.153, 12.938], [6.804, 4.389, 6.067], [0.151, 1.902, 11.279], [1.598, 4.3, 7.364], [2.63, 8.437, 10.519], [5.981, 8.136, 6.105], [5.467, 5.627, 12.794], [1.528, 5.65, 5.154], [4.016, 7.636, 10.726], [9.491, 1.085, 6.274], [6.015, 3.702, 9.074], [8.904, 10.156, 5.823], [3.611, 9.394, 7.6], [0.962, 7.053, 5.835], [6.072, 4.61, 10.421], [9.727, 0.622, 10.958], [8.675, 6.862, 9.857], [1.384, 0.119, 9.695], [4.756, 1.029, 11.68], [8.203, 0.107, 10.911], [0.465, 7.724, 12.818], [8.875, 8.168, 7.548], [4.966, 9.235, 8.491], [0.256, 5.11, 7.868], [3.808, 6.031, 10.775], [9.742, 5.905, 10.61], [3.306, 9.262, 6.001], [1.195, 9.168, 10.414], [5.177, 10.431, 9.456], [8.444, 2.309, 6.054], [2.622, 6.246, 22.627], [9.538, 2.383, 19.103], [2.618, 0.997, 22.63], [5.633, 2.306, 18.557], [6.12, 8.686, 22.686], [6.291, -0.114, 19.076], [4.367, 1.036, 20.676], [0.18, 4.333, 13.795], [9.621, 4.875, 21.156], [4.37, 2.29, 22.26], [0.872, 7.538, 22.257], [9.794, 0.329, 15.955], [7.869, 7.539, 22.257], [0.86, 3.907, 17.602], [0.962, 5.748, 18.367], [6.668, 8.701, 16.387], [7.87, 1.039, 20.675], [0.871, 2.288, 22.258], [0.918, 2.286, 18.681], [2.621, 8.687, 22.689], [3.115, 2.331, 17.996], [0.872, 3.76, 20.869], [0.866, 1.038, 20.674], [2.621, 3.438, 22.687], [9.619, 6.243, 22.628], [7.868, 6.289, 20.673], [7.757, 3.512, 17.304], [0.98, 9.314, 18.298], [6.119, 6.246, 22.627], [9.621, 3.434, 22.681], [0.685, 0.762, 17.441], [2.623, 10.125, 21.161], [7.636, 8.994, 18.218], [6.12, 0.997, 22.63], [6.12, 4.875, 21.156], [7.322, 5.83, 16.097], [9.557, 5.354, 18.976], [7.708, 5.759, 18.111], [4.384, 0.614, 18.454], [7.87, 9.012, 20.87], [6.12, 10.126, 21.16], [9.621, 8.683, 22.681], [6.121, 3.437, 22.684], [7.673, 1.878, 18.646], [4.368, 6.287, 20.67], [6.425, 7.443, 18.777], [4.636, 3.645, 16.212], [2.729, 4.903, 19.105], [6.107, 4.842, 19.074], [4.37, 3.76, 20.87], [4.37, 7.537, 22.258], [4.725, 7.288, 14.706], [4.4, 5.979, 17.384], [7.871, 2.29, 22.258], [4.658, 9.025, 15.803], [4.439, 4.005, 18.218], [4.37, 9.01, 20.871], [2.543, -0.129, 19.098], [8.111, 7.592, 15.315], [4.302, 7.29, 18.757], [9.622, 10.125, 21.158], [0.874, 9.011, 20.871], [2.621, 4.875, 21.157], [7.87, 3.762, 20.868], [4.45, 9.045, 17.872], [9.634, 9.517, 19.07], [2.07, 7.601, 18.6], [0.122, 8.99, 16.434], [8.2, 0.487, 17.348], [9.621, 0.993, 22.63], [0.869, 6.286, 20.673], [2.648, 8.744, 15.952], [0.493, 0.606, 14.374], [4.322, 0.626, 16.406], [3.923, 1.929, 14.054], [1.264, 7.788, 15.397], [7.043, 0.08, 14.017], [1.88, 2.859, 15.305], [9.931, 7.648, 14.109], [0.609, 2.365, 14.152], [5.244, 5.666, 15.716], [7.05, 7.552, 13.644], [7.888, 3.202, 15.474], [8.427, 9.747, 14.922], [7.03, 1.766, 14.811], [8.072, 4.211, 13.944], [9.588, 2.419, 15.438], [1.831, 7.482, 13.647], [3.481, 2.079, 12.39], [8.721, 7.473, 17.425], [0.908, 4.532, 15.703], [5.427, 9.956, 14.208], [3.587, 2.252, 15.85]]}, "run_times": ["melt and quench of 2 cells with the learned potential PET-MAD, 64 runs (165 atoms): 2,270 to 5,485 s each on 4 vCPUs (AMD EPYC, Intel Xeon).", "r²SCAN relaxation, 128 runs (165 atoms): 124 to 843 s each on 16 vCPUs (AMD EPYC, Intel Xeon).", "HSE06 single point, 4 runs (165 atoms): 485 to 1,230 s each on 16 vCPUs (AMD EPYC, Intel Xeon)."]}